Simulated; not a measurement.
{"formula": "CaFeSnF6", "space_group": "P4_2nm", "property": "Bader charges", "method": {"name": "r²SCAN+U (U = 2.5 eV on Fe), with Bader's analysis of the density", "program": "our DFT code", "known_error": "In our tests on over 100 crystals, our DFT code's and VASP's mean charges of an element differed by 0.01 e in the median, and by about 0.3 e at most, in perchlorates, where our DFT code's match a calculation with all the electrons."}, "notes": ["A Bader charge is not an oxidation state: in a salt it's usually smaller, and in an alloy it also counts how the atoms share the space.", "Our own script averages the atoms' charges, and gives any maximum of the density on a bond between two like atoms of a non-metal or metalloid to those atoms.", "The values leave out spin–orbit coupling.", "The remaining notes are on the crystal's structure and ground state.", "In our tests on five chlorides and bromides, the gap in r²SCAN with a U was up to 1.5 eV too narrow. We have tested no fluoride, whose gap may be several eV too narrow.", "r²SCAN+U can choose the wrong magnetic order, or give one to a crystal that really has none."], "caution": "The crystal's structure or ground state is in some doubt; see the notes after the results.", "values": {"mean_charges_e": {"Ca": 1.69, "Fe": 1.6, "Sn": 1.66, "F": -0.82}, "mean_basin_volumes_Å3": {"Ca": 11.9, "Fe": 10.6, "Sn": 20.6, "F": 16.4}}, "structure": {"cell": {"a": 5.165, "c": 10.591}, "sites": [["Ca", "2a", 0, 0, 0], ["Fe", "2a", 0, 0, 0.3359], ["Sn", "2a", 0, 0, 0.664], ["F", "4c", 0.179, 0.179, 0.1745], ["F", "4c", 0.1874, 0.1874, 0.5014], ["F", "4c", 0.2331, 0.2331, 0.8604]], "relaxed_in": "r²SCAN+U (U = 2.5 eV on Fe)", "starting_structure": "a calculated one from the Alexandria database"}, "ground_state": {"method": "r²SCAN+U", "program": "our DFT code", "energy_above_hull_meV_per_atom": 102, "magnetic_order": "ferromagnetic", "kind_of_order_is_decided_in_this_method": false}, "notes_on_the_results": {"notes": ["The remaining notes are on the crystal's structure and ground state.", "The magnetic order is undecided, since the lowest states are too close to rank with confidence."]}, "run_times": {"this_property": ["Our DFT code, r²SCAN+U single point with Bader charges (18 atoms, 128 k-points, spin-polarised): 91 s on 4 vCPUs (AMD EPYC)."]}}